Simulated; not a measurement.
{"formula": "Sr2MnHfO6", "space_group": "P4/mmm", "property": "relaxed structure and formation energy", "method": {"name": "r²SCAN+U (U = 1.7 eV on Mn)", "program": "dft", "known_error": "On oxides and halides with a U in our tests, it missed measured formation enthalpies by 0.03 eV per atom and volumes by 1% on average. Its competing phases and elements may have used any of our builds. Put on one zero, their energies agreed within 0.13 meV per atom in nine of ten, but about one magnetic run in fifty ended in another state."}, "notes": ["A learned potential took the relaxation's first steps, and DFT finished it. No distortion of lower symmetry was looked for, except any that an order of spins or orbitals brings, so the crystal may be unstable against one.", "The values with spin–orbit coupling rest on a further run, with no atom moved and the spins started along c. All the others leave it out.", "The hull is built from a list of measured and predicted phases of these elements, in the same method. Most of those were relaxed by a learned potential and then loosely by DFT, which in a few left the potential's cell as it was.", "The energies of the metals with a U, and of O₂, F₂ and Cl₂, each have a shift that is fitted to measured formation enthalpies.", "A label such as O1 counts that element's sites, in the structure's order.", "The formation energy is relative to fcc Sr (ferromagnetic in r²SCAN, unlike the real metal; the moments lower that metal by about 8 meV per Sr atom), Mn's fitted energy, hcp Hf and O₂'s fitted energy.", "Its gap is called direct or indirect in the zone of the magnetic cell, which is twice as large as the crystal's primitive cell and folds its bands.", "In our tests on oxides, the gap in r²SCAN with a U missed measured ones by 0.5 eV on average, and was about as often too wide as too narrow.", "r²SCAN+U can choose the wrong magnetic order, or give one to a crystal that really has none."], "caution": "Some of these results are doubtful; see the notes after them.", "values": {"formation_energy_eV_per_atom": -3.078, "energy_above_hull_meV_per_atom": 69, "band_gap_eV": 0.42, "gap_is_direct": true, "least_direct_gap_eV": 0.42, "density_g_per_cm3": 6.67, "volume_Å3_per_atom": 12.57, "magnetic_order": "antiferromagnetic", "kind_of_order_is_decided_in_this_method": true, "net_moment_μB_per_formula_unit": 0.0, "formation_energy_with_spin_orbit_eV_per_atom": -3.078, "band_gap_with_spin_orbit_eV": 0.43, "dimensions_of_bonding": 3, "is_polar": false, "nearest_neighbours_Å": {"Mn–O": 1.85, "Hf–O": 2.0, "Sr–O": 2.72}, "neighbours": {"Sr": "12 O (4 at 2.72, 4 at 2.83 and 4 at 2.89 Å) [SrO₁₂ cuboctahedron]", "Mn": "6 O (2 at 1.85 and 4 at 2.00 Å) [MnO₆ octahedron]", "Hf": "6 O (4 at 2.00 and 2 at 2.08 Å) [HfO₆ octahedron]", "O1": "2 Hf at 2.00 Å (180° apart) and 4 Sr at 2.89 Å", "O2": "2 Mn at 2.00 Å (180° apart) and 4 Sr at 2.72 Å", "O3": "1 Mn at 1.85 Å, 1 Hf at 2.08 Å (Mn–O–Hf 180°) and 4 Sr at 2.83 Å"}, "shortest_distances_of_other_pairs_Å": {"Sr–Mn": 3.38, "Sr–Hf": 3.51, "Sr–Sr": 3.68, "Mn–Hf": 3.93}, "lowest_mixture_of_other_formulas": [{"formula": "SrHfO3", "space_group": "Pnma", "share_of_atoms": 0.5, "formation_energy_eV_per_atom": -3.741, "structure_is_from": "the Materials Project"}, {"formula": "SrMnO3", "space_group": "C222_1", "share_of_atoms": 0.5, "formation_energy_eV_per_atom": -2.551, "structure_is_from": "the Materials Project"}], "energy_above_that_mixture_meV_per_atom": 67}, "structure": {"cell": {"a": 4, "c": 7.856}, "sites": [["Sr", "2g", 0, 0, 0.2344], ["Mn", "1c", 0.5, 0.5, 0], ["Hf", "1d", 0.5, 0.5, 0.5], ["O", "2e", 0, 0.5, 0.5], ["O", "2f", 0, 0.5, 0], ["O", "2h", 0.5, 0.5, 0.2353]], "relaxed_in": "r²SCAN+U (U = 1.7 eV on Mn)", "before_relaxation": {"source": "a guess, made by putting other elements into a known structure and scaling its cell", "space_group": "P4/mmm", "cell": {"a": 4.032, "c": 8.03}, "sites": [["Sr", "2g", 0, 0, 0.2447], ["Mn", "1c", 0.5, 0.5, 0], ["Hf", "1d", 0.5, 0.5, 0.5], ["O", "2e", 0, 0.5, 0.5], ["O", "2f", 0, 0.5, 0], ["O", "2h", 0.5, 0.5, 0.2501]]}}, "notes_on_the_results": {"notes": ["Through its 12 O, Sr shares faces with 6 Sr, 4 Mn and 4 Hf, and corners with 12 Sr. Through its 6 O, Mn shares faces with 8 Sr, and corners with 4 Mn (Mn–O–Mn 180°) and 2 Hf. Through its 6 O, Hf shares faces with 8 Sr, and corners with 2 Mn and 4 Hf (Hf–O–Hf 180°).", "The crystal lies 69 meV per atom above another structure of this formula, one built by analogy with a form of Sr₂MnMoO₆, in space group I4/m. That structure has a formation energy of −3.147 eV per atom and 12.3 Å³ per atom, and is listed with 10 atoms in its primitive cell. On its own mesh of k-points, that structure's gap is 2.3 eV in r²SCAN+U (a full calculation may find another magnetic order, and a gap that differs by about 1 eV).", "Occupations of the d shells' natural orbitals, out of 1 for each spin, with U = 1.7 eV on Mn: Mn, majority 0.99 × 3, 0.48 × 2 and minority 0.32, 0.27, 0.16 × 2, 0.13.", "The electrons with a U may settle in several states, and this is the lowest that a search found in this cell."]}, "run_times": {"relaxation_and_ground_state": ["The learned potential PET-OMat, first guess at the structure, which DFT may not use (10 atoms): 9 s on 4 vCPUs (AMD EPYC).", "r²SCAN+U single point, 28 runs (spin-polarised): from 8 s (10 atoms, 64 k-points) to 30 s (20 atoms, 72 k-points, light settings) on 4 vCPUs, summing to 6.9 min.", "r²SCAN+U single point, 6 runs (spin-polarised): from 13 s (10 atoms, 1,024 k-points) to 61 s (40 atoms, 256 k-points) on 16 vCPUs (AMD EPYC), summing to 3.1 min.", "r²SCAN+U search for the lowest filling of the orbitals, 2 runs (spin-polarised, light settings): 5 s (10 atoms, 18 k-points) and 7 s (20 atoms, 9 k-points) on 4 vCPUs.", "r²SCAN+U relaxation, 3 runs (spin-polarised, 5 steps): from 9 s (10 atoms, 294 k-points) to 31 s (40 atoms, 45 k-points) on 16 vCPUs, summing to 52 s.", "r²SCAN+U single point (10 atoms, 150 k-points, light settings): 6 s on 4 vCPUs (AMD EPYC).", "r²SCAN+U single point with band energies, 2 runs (20 atoms, 512 k-points, spin-polarised): 27 s (bands at 19 k-points) and 33 s (bands at 60 k-points) on 16 vCPUs (AMD EPYC).", "r²SCAN+U single point with band energies (20 atoms, 75 k-points, bands at 8 k-points, spin-polarised): 25 s on 4 vCPUs (AMD EPYC).", "r²SCAN+U+SOC single point with band energies (20 atoms, 75 k-points, bands at 8 k-points): 17 s on 16 vCPUs (AMD EPYC).", "Together these used 1.9 vCPU-hours."]}}